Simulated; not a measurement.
{"what": "The passage of one K atom through monolayer 1T-SnS₂ with no defect.", "series": ["Metals through monolayer 1T-SnS₂ with no defect (the metal changes)", "K through openings in monolayer 1T-SnS₂ (the opening changes)", "K through sheets with no defect (the sheet changes)"], "method": "Plane-wave PAW DFT in our DFT code, with a smooth cutoff about 330 eV, Gaussian smearing of 0.01 eV, a dipole correction and a search for lower electronic states at each minimum and top. Structures, and every value that names no other method, are from r²SCAN+rVV10 on Γ alone, at its own lattice constant. The values of HSE06+rVV10, rev-vdW-DF2, RPBE are single points at those structures, and not their own minima or saddles. HSE06's rVV10 has our DFT code's own fitted damping. RPBE has no dispersion. Each value under energies includes the change that r²SCAN+rVV10 gave on a Γ-centred 3×3 k-mesh. The periodic cell is neutral, with one guest, and the sheet free-standing, with no substrate, metal film or field. Energies are static, with no zero-point or thermal terms, and with collinear spin and no spin–orbit coupling.", "search": "The learned potential PET-MAD-S 1.6 proposed the structures: it dropped the atom on up to ten spots of each face (or of one, where they're alike) and put it at 16 random places in the sheet, all within 2.4 Å of the cell's middle, and relaxed 11 ways through, of which 1 had its minima relaxed in DFT. The minima and tops given here were then relaxed in r²SCAN+rVV10, with every atom free and the cell fixed, the tops by a climbing elastic band. The atom was also dropped on any of the usual sites that those lacked in r²SCAN+rVV10 itself. The path is the lowest over all those hops, which may be joined through copies by symmetry. Hops that looked far lower than the highest weren't climbed. No path was tried on which the atom stays behind in place of one of the sheet's, so a lower route may exist. The landings and the path were chosen on the coarser k-mesh. In choosing the deepest minimum, one more within 0.15 eV of the lowest was also compared on the finer one.", "lab_check": "The barriers are unchecked, as we found no measured one for a metal's passage through a known opening. Against related measurements, mostly on supported sheets or bulk crystals, r²SCAN+rVV10 missed two of our marks. Taking a top under the free atom's energy plus 0.3 eV as passable, it gave 4 of 5 reported outcomes (3 of them inferred with DFT's help), but not the only one that was blocked, Au at bilayer silica. For K on graphene it gave a binding 46% (0.46 eV) stronger, and a height just over 7% lower, than those on graphite, against marks of 25% and 7%. It met our marks on 6 bond lengths in graphene's holes (1.2% off on average; 4 are EXAFS fits of N-doped carbon powders) and on adatoms' sites and magnetism (5 of 6 right, but not Co's site).", "known_errors": "The search can miss a lower path or minimum. A second one, with other random starts and twice the effort, moved 5 of 58 random cases' barriers by over 0.1 eV: one down by 0.4 eV (53%), and four up by 8 to 14%. Another learned potential led DFT to a barrier over 0.1 eV lower in 2 of 27 (by 4 to 5%), and to such a deeper minimum in 1 of 28 (by 7% of its binding). Cells about twice as large moved 10 barriers by 0.05 eV on average (1.5% of their mean, but 45% of the smallest), and their binding energies by up to 7%, though the cases that depend most on the k-mesh weren't among them. In 4 cases VASP, on the same structures, differed by up to 0.02 eV in the barrier (at most 8%) and up to 0.13 eV in the binding energy (29% of that one).", "definitions": "A minimum counts if the guest has pulled none of the sheet's atoms from its place, or else only where no other was found. A landing is the lowest such one that an atom dropped from that side relaxed into, which can lie within the sheet, or at which the proposed paths stopped at over 2.0 Å from the middle on that side, if the way from there has the same top. A barrier is the path's top over that landing, so it leaves out the energy to get away again afterwards. The binding energy is the free atom's and the empty sheet's, less that of the deepest minimum that counts, which needn't lie on the path. A height is over the sheet's middle plane, as that lies about the atom. The solid metal is bcc K. An atom is out of its place if it has lost over half of its bonds or, except at a landing, if the guest has taken its site. Such exchanges weren't searched for, and can lie much deeper.", "doubts": ["Some of these results are doubtful; see the notes after them."], "empty_sheet": {"cell": "Sn16S32", "unstrained_lattice_constant_A": 3.655, "faces_are_alike": true, "widest_straight_channel_radius_to_the_nuclei_A": 1.21, "cell_moment_muB": {"r²SCAN+rVV10": 0.0, "HSE06+rVV10": 0.0, "rev-vdW-DF2": 0.0, "RPBE": 0.0}, "highest_filled_and_lowest_empty_level_from_the_upper_vacuum_eV": {"r²SCAN+rVV10": [-7.16, -5.14], "HSE06+rVV10": [-7.49, -4.97]}}, "free_atom_moment_muB": {"r²SCAN+rVV10": 1.0, "HSE06+rVV10": 1.0, "rev-vdW-DF2": 1.0, "RPBE": 1.0}, "energies": {"barrier_from_above_eV": {"r²SCAN+rVV10": 5.22, "HSE06+rVV10": 5.17, "rev-vdW-DF2": 4.5, "RPBE": 4.13}, "binding_energy_eV": {"r²SCAN+rVV10": 2.75, "HSE06+rVV10": 2.58, "rev-vdW-DF2": 2.65, "RPBE": 2.26}, "top_over_the_free_atom_eV": {"r²SCAN+rVV10": 2.47, "HSE06+rVV10": 2.59, "rev-vdW-DF2": 1.85, "RPBE": 1.87}, "deepest_minimum_over_the_solid_metal_eV": {"r²SCAN+rVV10": -1.83}, "top_over_the_solid_metal_eV": {"r²SCAN+rVV10": 3.39}}, "agreement": {"barrier_from_above": "The 4 functionals span 1.09 eV (21% of r²SCAN+rVV10's value), and agree on the sign.", "binding_energy": "The 4 functionals span 0.49 eV (18% of r²SCAN+rVV10's value), and agree on the sign.", "top_over_the_free_atom": "The 4 functionals span 0.74 eV (30% of r²SCAN+rVV10's value), and agree on the sign."}, "rates": {"about": "log₁₀ of the passages a second of an atom at the upper landing, by Arrhenius's law with an assumed, and not calculated, attempt frequency of 10¹³ per second. It leaves out getting away on the far side, and the atom's leaving by easier ways.", "at_100_C": {"r²SCAN+rVV10": -57.5, "HSE06+rVV10": -56.8, "rev-vdW-DF2": -47.8, "RPBE": -42.8, "spread_in_decades": 14.7}, "at_400_C": {"r²SCAN+rVV10": -26.1, "HSE06+rVV10": -25.7, "rev-vdW-DF2": -20.7, "RPBE": -17.9, "spread_in_decades": 8.2}}, "landing_from_above": {"height_A": 3.8, "nearest_neighbours_A": {"S": [3.13, 3.13, 3.13]}, "guest_hirshfeld_moment_muB": 0.01, "guest_bader_charge_e": 0.9, "largest_move_of_a_sheet_atom_A": 0.04, "cell_moment_muB": {"r²SCAN+rVV10": 1.0, "HSE06+rVV10": 1.0, "rev-vdW-DF2": 1.0, "RPBE": 1.0}, "about_the_moments": "On the finer k-mesh r²SCAN+rVV10 gives the cell 0.5 μB, so these moments, and the splitting of any levels, come partly from the coarser one.", "highest_filled_and_lowest_empty_level_from_the_upper_vacuum_eV": {"r²SCAN+rVV10": [-4.05, -3.95], "HSE06+rVV10": [-4.08, -3.8]}}, "top_of_the_path": {"height_A": -0.11, "nearest_neighbours_A": {"S": [2.91, 2.93, 2.98, 2.99], "Sn": [3.15, 3.18, 3.41, 3.45]}, "guest_hirshfeld_moment_muB": 0.0, "guest_bader_charge_e": 0.77, "sheet_bonds_opened": ["S–Sn from 2.57 to 5.59 Å", "S–Sn from 2.57 to 3.59 Å", "S–Sn from 2.57 to 5.65 Å", "S–Sn from 2.57 to 3.61 Å", "S–Sn from 2.57 to 4.43 Å", "S–Sn from 2.57 to 4.23 Å"], "largest_move_of_a_sheet_atom_A": 2.17, "cell_moment_muB": {"r²SCAN+rVV10": 1.0, "HSE06+rVV10": 1.0, "rev-vdW-DF2": 1.0, "RPBE": 1.0}, "about_the_moments": "On the finer k-mesh r²SCAN+rVV10 gives the cell 0.33 μB, so these moments, and the splitting of any levels, come partly from the coarser one.", "highest_filled_and_lowest_empty_level_from_the_upper_vacuum_eV": {"r²SCAN+rVV10": [-5.24, -5.1], "HSE06+rVV10": [-5.27, -4.92]}, "energy_of_bending_the_sheet_alone_eV": 4.56}, "path": {"about": "From above to below, in r²SCAN+rVV10, without the finer mesh. Energies count from the landing from above, and the images' include the smearing's entropy.", "steps": [{"minimum_eV": 0.0, "height_A": 3.8, "nearest_neighbours_A": {"S": [3.13, 3.13, 3.13]}}, {"hop": "climbed", "top_eV": 4.87, "images_height_A": [3.8, 3.84, 4.01, 2.21, -0.11, -2.38, -4.03, -3.84, -3.8], "images_eV": [0.0, 0.13, 2.11, 4.16, 4.87, 4.15, 1.87, 0.16, 0.0], "images_cell_moment_muB": [1.0, 1.0, 1.0, 1.0, 1.0, 1.0, 1.0, 1.0, 1.0]}, {"minimum_eV": 0.0, "height_A": -3.8, "nearest_neighbours_A": {"S": [3.13, 3.13, 3.13]}}]}, "structures": {"about": "Cartesian positions in Å, from r²SCAN+rVV10, of the guest and of 24 of the sheet's atoms about its way.", "cell": [[14.62, 0.0, 0.0], [-7.31, 12.662, 0.0], [0.0, 0.0, 17.0]], "empty": ["Sn -0.91 1.58 0.00", "S 0.91 0.53 1.46", "S -0.91 -0.53 -1.46", "S -0.91 3.69 1.46", "S -2.74 2.64 -1.46", "Sn 0.91 -1.58 0.00", "S 2.74 -2.64 1.46", "S 0.91 -3.69 -1.46", "Sn 2.74 1.58 0.00", "S 4.57 0.53 1.46", "S 2.74 -0.53 -1.46", "Sn 0.91 4.75 0.00", "S 2.74 3.69 1.46", "S 0.91 2.64 -1.46", "Sn 4.57 -1.58 0.00", "S 4.57 2.64 -1.46", "S -4.57 -2.64 1.46", "Sn -4.57 1.58 0.00", "S -2.74 0.53 1.46", "S -4.57 -0.53 -1.46", "Sn -0.91 -4.75 0.00", "Sn -2.74 -1.58 0.00", "S -0.91 -2.64 1.46", "S -2.74 -3.69 -1.46"], "landing_from_above": ["K -0.91 -0.52 3.79", "Sn -0.91 1.60 -0.04", "S 0.89 0.51 1.46", "S -0.91 -0.53 -1.47", "S -0.91 3.67 1.47", "S -2.73 2.65 -1.47", "Sn 0.93 -1.59 -0.04", "S 2.72 -2.63 1.47", "S 0.93 -3.69 -1.47", "Sn 2.77 1.60 -0.02", "S 4.59 0.52 1.47", "S 2.75 -0.55 -1.47", "Sn 0.92 4.75 0.01", "S 2.75 3.71 1.47", "S 0.90 2.65 -1.47", "Sn 4.58 -1.58 0.01", "S 4.60 2.65 -1.48", "S -4.55 -2.63 1.47", "Sn -4.60 1.60 -0.02", "S -2.72 0.51 1.45", "S -4.58 -0.55 -1.47", "Sn -0.91 -4.78 -0.02", "Sn -2.76 -1.59 -0.04", "S -0.91 -2.61 1.46", "S -2.76 -3.69 -1.47"], "top_of_the_path": ["K 0.05 -0.01 -0.15", "Sn -1.23 2.13 -2.08", "S 1.33 0.24 2.52", "S -1.46 -0.20 -2.67", "S -0.99 3.12 0.29", "S -3.41 3.09 -2.34", "Sn 1.17 -2.10 1.96", "S 3.34 -3.07 2.34", "S 0.96 -3.17 -0.36", "Sn 3.03 1.35 0.91", "S 5.00 0.48 2.02", "S 2.86 -0.43 -0.75", "Sn 0.88 4.65 -0.71", "S 2.44 3.65 1.41", "S 0.92 2.92 -2.65", "Sn 4.70 -1.62 0.45", "S 4.48 2.55 -1.09", "S -4.46 -2.57 1.13", "Sn -4.67 1.61 -0.42", "S -2.77 0.47 0.72", "S -5.01 -0.47 -1.97", "Sn -0.89 -4.67 0.63", "Sn -3.00 -1.36 -0.90", "S -1.00 -2.92 2.49", "S -2.43 -3.73 -1.37"]}, "notes_on_the_results": {"doubts": ["The finer k-mesh moved r²SCAN+rVV10's barrier from 4.88 to 5.22 eV, so it probably depends on the cell's size too. On that mesh the guest leaves a band partly filled, which at this coverage costs an energy that a lone atom wouldn't pay."]}, "run_times": ["relaxation with r²SCAN+rVV10 in our DFT code (3 atoms): 7 s on 8 vCPUs (AMD EPYC).", "starting structures, relaxed by the learned potential PET-MAD-S 1.6 (48 atoms): 23 s on 4 vCPUs (AMD EPYC).", "r²SCAN+rVV10 relaxations in our DFT code, with searches for lower electronic states, 6 runs (48 to 49 atoms): 19 to 176 s each on 16 vCPUs (AMD EPYC, AMD EPYC 9755).", "a search for resting places and paths, by the learned potential PET-MAD-S 1.6 (49 atoms): 580 s on 8 vCPUs (AMD EPYC).", "r²SCAN+rVV10 climbing elastic band in our DFT code, with a search for lower electronic states at its top (49 atoms): 776 s on 16 vCPUs (AMD EPYC 9755).", "single points in our DFT code, with searches for lower electronic states, by r²SCAN+rVV10, rev-vdW-DF2, RPBE, 5 runs (1 to 49 atoms): 65 to 259 s each on 16 vCPUs (AMD EPYC, AMD EPYC 9755).", "HSE06+rVV10 single point in our DFT code, started from r²SCAN+rVV10's, with searches for lower electronic states, 2 runs (49 atoms): 163 to 256 s each on 16 vCPUs (AMD EPYC, Intel Xeon).", "single points in our DFT code, with searches for lower electronic states, by r²SCAN+rVV10 (48 atoms): 16 s on 16 vCPUs (AMD EPYC).", "HSE06+rVV10 single point in our DFT code, started from r²SCAN+rVV10's, with searches for lower electronic states, 2 runs (1 to 48 atoms): 12 to 22 s each on one H200.", "r²SCAN+rVV10 relaxation of the solid metal in our DFT code (1 atoms): 13 s on 8 vCPUs (AMD EPYC)."]}